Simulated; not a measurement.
{"title": "On amorphous Al₂O₃ with 7.2 F per nm², one Al atom takes 2 acac in exchange for the surface's halide", "sort": "ligand exchange", "process": "A model of a step in thermal atomic layer etching. Materials and reagents are varied systematically, so this pair needn't be a known or workable etch.", "surface": "amorphous Al₂O₃ with 7.2 F per nm². The reacting atom is one of the top Al atoms, chosen for its bonds to F. It starts with 2 O and 2 F as neighbours, of which 1 F is terminal.", "notation": "Each energy is that of its equation's right side less the left, so it's negative where energy is released. What isn't in square brackets is a gas. acac is acetylacetonate.", "series": [{"series": "On fluorides and fluorinated surfaces, a metal atom takes 2 acac in exchange for the surface's halide", "what_changes": "the surface", "here": "amorphous Al₂O₃ with 7.2 F per nm²"}, {"series": "On surfaces of Al₂O₃ that end in a halide, a metal atom takes 2 acac in exchange for the surface's halide", "what_changes": "the face or the site", "here": "amorphous Al₂O₃ with 7.2 F per nm²"}, {"series": "On amorphous Al₂O₃ with 7.2 F per nm², one Al atom takes 2 of an anionic ligand in exchange for the surface's halide", "what_changes": "the ligand", "here": "acac"}, {"series": "On amorphous Al₂O₃ with 7.2 F per nm², one Al atom takes one acac after another", "what_changes": "their number", "here": 2}], "method": {"slab": "The slab was cut from a glass that the learned potential PET-MAD-S 1.6 quenched from the melt, and that r²SCAN+rVV10 relaxed to zero stress. Its lower part is held, and carries three split water molecules. That potential placed the water, and annealed the slab, and r²SCAN+rVV10 then chose among several forms. The top's F atoms took the places of the hydroxyls from four split water molecules. A search with that potential then led to a lower form of its top, which DFT confirmed and relaxed. For this record DFT relaxed all but the 52 held atoms of the slab's 103 (Al₃₆H₆O₅₃F₈), in a periodic cell of 10.36 by 10.70 Å at 90° (1.11 nm²) that is 30 Å high.", "dft": "Plane-wave PAW DFT in our DFT code, with a cutoff of 570 eV (around which the plane waves fade out), the Γ point alone, Gaussian smearing of 0.02 eV and a dipole correction. Each gas is one molecule in a box, at the same cutoff. Structures were converged on r²SCAN+rVV10's own forces, to 0.03 eV/Å unless a doubt says otherwise, by our optimiser, in which a learned potential only chooses the next point. Each energy is then a single point with a search for lower electronic states, magnetic ones included. The values in HSE06-D3(BJ), rev-vdW-DF2, RPBE and ωB97M-V are such single points on r²SCAN+rVV10's structures, and not those methods' own minima or saddles. RPBE has no dispersion term, so can put a state that dispersion binds, as it does a large adsorbed molecule, far too high.", "search": "Each changed surface was searched with the potential PET-MAD-S 1.6, learned from r²SCAN without spin, with D3(BJ) added, in 144 to 576 relaxations from random starts, short hot dynamics, ligands placed anew and hops of anions. Only forms in which every ligand is whole and bonded to the reacting atom, and no other metal atom has moved by over 1.6 Å, were counted. Those counts include a deeper search, from new starts and with more moves of anions, for the surface with 2 acac on its Al atom and 2 F fewer and the surface without its Al atom and 3 F. More starts were then made from these states' forms and their relatives' (with other ligands, or more or fewer, on this slab or a like one), and most were first relaxed and ranked with a second learned potential. Such a start led DFT to the given form of [the surface with 1 acac on its Al atom and 1 F fewer] and [the surface with 2 acac on its Al atom and 2 F fewer]. This record's counts and times leave out that ranking, and the starts that weren't kept. Molecules' shapes and spins were searched with the learned potential OrbMol-v2. DFT relaxed the lowest one or few of each, and its own lowest is given. A lower form may exist."}, "known_errors": ["This sort missed our check against the temperatures at which chlorosilanes and TiCl₄ begin to etch fluoride powders, which tests only an order. Over 17 cases, the energy of an atom's whole removal from one flat face in r²SCAN+rVV10 put 28 of 38 like pairs (74%) in the measured order, where the mark was 75% and chance gives 50%. Those cases rest on seven slabs, and no other ligand or sort of surface was tested.", "A search with twice the effort and another seed led DFT to a form of one of the changed surfaces over 0.1 eV lower in 11 of 46 repeated cases (by up to 1.33 eV). Those repeats were made without any deeper search. On halides, slabs with 1.5 to 2.1 times the atoms changed 12 cases' energies by 0.076 eV on average (2.1% of their mean size), and by at most 0.22. VASP, on the same structures and where it found the same total moments, changed 26 cases' energies by 0.035 eV on average (1.3% of their mean size), and by at most 0.18. A finer k-mesh changed 24 cases' energies by 0.007 eV on average (0.2% of their mean size), and by at most 0.08.", "With two or more ligands on the atom, one search alone can miss a far lower form. ", "Molecules and crystals passed our check of the changes between like cases, against measured or tabulated enthalpies, which include the vibrations that these energies lack. r²SCAN+rVV10's mean errors, with their shares of the enthalpies' mean size, were 0.17 eV (5%) for 19 sublimations of halides, 0.10 eV (9%) for 13 gaseous dimers and adducts, 0.31 eV (33%) for 9 gas reactions that each exchange two to four F for Cl (half of it from InF₃ alone) and 0.33 eV (35%) for 4 reactions that form gaseous acetylacetonates. In the first two groups its values mostly lie above the enthalpies. On r²SCAN+rVV10's structures the four shares were 4, 8, 50 and 52% in HSE06-D3(BJ); 11, 10, 39 and 46% in rev-vdW-DF2; 43, 42, 41 and 53% in RPBE; 4, 5, 35 and 24% in ωB97M-V.", "Energies are electronic ones, extrapolated to no smearing, with no zero-point, thermal or entropy terms and no spin–orbit coupling. They hold for this slab and coverage, and the slab's size wasn't varied for this case.", "These are differences between minima. No barrier was calculated, nor any decomposition of the ligands, and each gas is the one written molecule, though some would condense or form larger ones."], "doubts": ["This is one patch of 1.1 nm² of one glass, whose sites differ from each other and from other patches'.", "Some of these results are doubtful; see the notes after them."], "values": [{"quantity": "energy to take up the last ligand from its acid", "definition": "[the surface with 1 acac on its Al atom and 1 F fewer] + Hacac → [the surface with 2 acac on its Al atom and 2 F fewer] + HF", "eV": {"r²SCAN+rVV10": -0.26, "HSE06-D3(BJ)": -0.24, "rev-vdW-DF2": -0.06, "RPBE": 1.03, "ωB97M-V": -0.37}, "agreement": "The 4 methods with dispersion agree on the sign, and span 0.31 eV, or 119% of r²SCAN+rVV10's value. RPBE, without dispersion, has the opposite sign to r²SCAN+rVV10."}, {"quantity": "energy for the atom to leave with its ligands", "definition": "[the surface with 2 acac on its Al atom and 2 F fewer] → [the surface without its Al atom and 3 F] + AlF(acac)₂", "eV": {"r²SCAN+rVV10": 3.43, "HSE06-D3(BJ)": 3.33, "rev-vdW-DF2": 2.93, "RPBE": 0.73, "ωB97M-V": 3.51}, "agreement": "The 4 methods with dispersion agree on the sign, and span 0.58 eV, or 17% of r²SCAN+rVV10's value. RPBE, without dispersion, has the same sign as r²SCAN+rVV10."}, {"quantity": "energy for the atom to leave as its plain halide", "definition": "[the starting surface] → [the surface without its Al atom and 3 F] + AlF₃", "eV": {"r²SCAN+rVV10": 3.32, "HSE06-D3(BJ)": 3.21, "rev-vdW-DF2": 2.76, "RPBE": 1.75, "ωB97M-V": 3.16}, "agreement": "The 4 methods with dispersion agree on the sign, and span 0.56 eV, or 17% of r²SCAN+rVV10's value. RPBE, without dispersion, has the same sign as r²SCAN+rVV10."}, {"quantity": "energy of the whole removal from this site", "definition": "[the starting surface] + 2 Hacac → [the surface without its Al atom and 3 F] + AlF(acac)₂ + 2 HF", "eV": {"r²SCAN+rVV10": 2.21, "HSE06-D3(BJ)": 2.11, "rev-vdW-DF2": 1.89, "RPBE": 1.24, "ωB97M-V": 1.98}, "agreement": "The 4 methods with dispersion agree on the sign, and span 0.32 eV, or 14% of r²SCAN+rVV10's value. RPBE, without dispersion, has the same sign as r²SCAN+rVV10."}, {"quantity": "energy to take up the last ligand from another reagent", "definition": "[the surface with 1 acac on its Al atom and 1 F fewer] + Sn(acac)₂ → [the surface with 2 acac on its Al atom and 2 F fewer] + SnF(acac)", "eV": {"r²SCAN+rVV10": -0.49, "HSE06-D3(BJ)": -0.47, "rev-vdW-DF2": -0.32, "RPBE": 0.46, "ωB97M-V": -0.52}, "agreement": "The 4 methods with dispersion agree on the sign, and span 0.20 eV, or 41% of r²SCAN+rVV10's value. RPBE, without dispersion, has the opposite sign to r²SCAN+rVV10."}, {"quantity": "energy of the whole removal from this site by that reagent", "definition": "[the starting surface] + 2 Sn(acac)₂ → [the surface without its Al atom and 3 F] + AlF(acac)₂ + 2 SnF(acac)", "eV": {"r²SCAN+rVV10": 1.76, "HSE06-D3(BJ)": 1.66, "rev-vdW-DF2": 1.37, "RPBE": 0.1, "ωB97M-V": 1.68}, "agreement": "The 4 methods with dispersion agree on the sign, and span 0.39 eV, or 22% of r²SCAN+rVV10's value. RPBE, without dispersion, has the same sign as r²SCAN+rVV10."}], "notes": ["With 1 acac, the Al atom has moved 2.8 Å from its site.", "With 2 acac, the Al atom has moved 2.8 Å from its site."], "states": {"about": "All of these are r²SCAN+rVV10's, unless a key names another method. An atom's number is its place in the cell, and a bonded neighbour is any atom within about 1.3 times the sum of the covalent radii. A slab's gap and edges are those of the whole thin slab at its k-points, surface states and underside included, so they aren't the material's own. Where a molecule has no bound empty level, its LUMO is a state of its box. The dipole is the whole cell's, and is positive where its positive end is on top. Numbers differ from state to state. Positions are those of the reacting atom, its ligands and their bonded neighbours, or of the atoms around a vacancy, with the vacuum along +z.", "each": [{"state": "the starting surface", "formula": "Al₃₆H₆O₅₃F₈", "bonded_neighbours_Å": {"Al84": "F101 1.64, F100 1.75, O86 1.78, O87 1.80"}, "bonds_that_tie_it_to_the_surface_Å": {"Al84": [1.75, 1.78, 1.8]}, "bader_charges_e": {"Al84": 2.6}, "gap_eV": {"r²SCAN+rVV10": 4.63, "HSE06-D3(BJ)": 5.66}, "band_edges_from_the_vacuum_eV": {"r²SCAN+rVV10": {"highest_filled": -8.27, "lowest_empty": -3.63}, "HSE06-D3(BJ)": {"highest_filled": -9.13, "lowest_empty": -3.47}}, "dipole_e_Å": -1.2, "positions_Å": "Al84 7.92 0.13 15.73; O86 7.71 1.89 15.75; O87 6.61 -0.63 14.77; F100 9.49 0.29 14.96; F101 8.12 -0.68 17.14"}, {"state": "the surface with 1 acac on its Al atom and 1 F fewer", "formula": "Al₃₆C₅H₁₃O₅₅F₇", "other_starts_relaxed_by_dft_lie_higher_by_eV": [0.24, 0.27, 0.36, 0.44], "bonded_neighbours_Å": {"Al84": "F102 1.77, O109 1.77, O87 1.78, O103 1.83, O78 1.95"}, "bonds_that_tie_it_to_the_surface_Å": {"Al84": [1.77, 1.78, 1.95]}, "ligands'_bonds_to_metal_atoms_Å": ["acac: O103–Al84 1.83, O109–Al84 1.77"], "rise_from_its_starting_place_Å": 0.39, "bader_charges_e": {"Al84": 2.61, "O103": -1.35, "O109": -1.37, "sum over the ligands": -0.83}, "gap_eV": {"r²SCAN+rVV10": 3.85, "HSE06-D3(BJ)": 4.7}, "dipole_e_Å": -0.49}, {"state": "the surface with 2 acac on its Al atom and 2 F fewer", "formula": "Al₃₆C₁₀H₂₀O₅₇F₆", "other_starts_relaxed_by_dft_lie_higher_by_eV": [0.41, 0.64, 0.68, 0.72, 0.74], "bonded_neighbours_Å": {"Al84": "F101 1.81, O122 1.83, O116 1.83, O102 1.84, O87 1.86, O78 2.34"}, "bonds_that_tie_it_to_the_surface_Å": {"Al84": [1.81, 1.86, 2.34]}, "ligands'_bonds_to_metal_atoms_Å": ["acac: O102–Al84 1.84, O108–Al89 1.79", "acac: O116–Al84 1.83, O122–Al84 1.83"], "rise_from_its_starting_place_Å": 0.68, "bader_charges_e": {"Al84": 2.62, "O102": -1.35, "O108": -1.37, "O116": -1.35, "O122": -1.35, "sum over the ligands": -1.72}, "gap_eV": {"r²SCAN+rVV10": 3.34, "HSE06-D3(BJ)": 4.18}, "band_edges_from_the_vacuum_eV": {"r²SCAN+rVV10": {"highest_filled": -5.6, "lowest_empty": -2.27}, "HSE06-D3(BJ)": {"highest_filled": -6.08, "lowest_empty": -1.9}}, "dipole_e_Å": 0.03, "positions_Å": "O78 6.52 -3.46 14.98; Al84 5.97 -1.69 16.42; O87 6.32 -0.95 14.74; Al89 7.61 -5.04 15.57; F101 4.26 -2.08 15.96; O102 5.59 -2.71 17.90; C103 6.04 -2.93 19.07; C104 5.39 -2.16 20.18; C105 7.07 -3.83 19.36; C106 7.64 -4.70 18.43; C107 8.87 -5.48 18.75; O108 7.11 -4.86 17.28; H109 4.37 -2.52 20.29; H110 5.33 -1.11 19.91; H111 5.91 -2.28 21.13; H112 7.46 -3.84 20.37; H113 9.66 -5.19 18.05; H114 8.72 -6.54 18.58; H115 9.21 -5.31 19.77; O116 5.60 -0.06 17.16; C117 6.38 0.62 17.92; C118 5.84 1.94 18.36; C119 7.67 0.23 18.27; C120 8.33 -0.84 17.64; C121 9.80 -1.02 17.79; O122 7.75 -1.67 16.87; H123 4.81 1.83 18.72; H124 5.79 2.59 17.48; H125 6.46 2.42 19.12; H126 8.26 0.90 18.88; H127 10.02 -2.06 18.03; H128 10.23 -0.35 18.54; H129 10.26 -0.81 16.82"}, {"state": "Hacac", "formula": "C₅H₈O₂", "bonded_neighbours_Å": {"H1": "O8 1.03"}, "bader_charges_e": {"H1": 0.65, "O8": -1.2}}, {"state": "HF", "formula": "HF", "bonded_neighbours_Å": {"H1": "F2 0.92"}, "bader_charges_e": {"H1": 0.72, "F2": -0.72}}, {"state": "the surface without its Al atom and 3 F", "formula": "Al₃₅H₆O₅₃F₅", "other_starts_relaxed_by_dft_lie_higher_by_eV": [0.28, 0.71], "bonded_neighbours_Å": {"O84": "Al82 1.69, Al75 1.70", "Al82": "O74 1.68, O84 1.69, O53 1.78, O85 1.92", "Al72": "O74 1.68, O78 1.76, O70 1.80, O59 1.88", "O85": "Al60 1.76, Al51 1.79, Al82 1.92", "Al63": "O77 1.72, O52 1.79, O66 1.80, O48 1.81", "Al60": "O67 1.76, O85 1.76, O47 1.77, O48 1.79", "Al62": "O80 1.75, O67 1.79, O53 1.79, O69 1.83", "Al51": "O85 1.79, O38 1.80, O64 1.82, O59 1.85"}, "gap_eV": {"r²SCAN+rVV10": 4.07, "HSE06-D3(BJ)": 5.1}, "dipole_e_Å": -1.22, "positions_Å": "Al51 5.98 -0.50 11.75; Al60 8.16 1.92 12.06; Al62 6.11 3.45 13.72; Al63 11.06 1.40 13.57; Al72 7.09 -2.19 13.90; Al82 6.81 0.66 14.44; O84 8.17 1.27 15.23; O85 7.17 0.56 12.56"}, {"state": "AlF(acac)₂", "formula": "AlC₁₀H₁₄O₄F", "bonded_neighbours_Å": {"Al1": "F2 1.67, O23 1.83, O9 1.83, O17 1.88, O3 1.88"}, "bader_charges_e": {"Al1": 2.61, "F2": -0.88, "O3": -1.32, "O9": -1.35, "O17": -1.32, "O23": -1.35}, "homo_lumo_gap_eV": {"r²SCAN+rVV10": 3.81, "HSE06-D3(BJ)": 4.65}, "positions_Å": "Al1 11.21 10.45 8.78; F2 11.74 11.14 7.36; O3 9.68 9.68 7.99; C4 8.47 10.03 8.08; C5 7.51 9.33 7.17; C6 8.01 11.00 8.98; C7 8.88 11.64 9.86; C8 8.38 12.64 10.85; O9 10.15 11.43 9.89; H10 7.80 9.52 6.14; H11 7.59 8.25 7.33; H12 6.48 9.64 7.32; H13 6.96 11.24 9.02; H14 7.30 12.78 10.79; H15 8.65 12.31 11.86; H16 8.88 13.59 10.69; O17 12.66 11.11 9.79; C18 13.66 10.50 10.25; C19 14.74 11.35 10.85; C20 13.79 9.10 10.23; C21 12.79 8.29 9.71; C22 12.91 6.80 9.73; O23 11.71 8.74 9.18; H24 15.56 10.76 11.25; H25 14.31 11.97 11.64; H26 15.12 12.03 10.08; H27 14.67 8.64 10.65; H28 12.85 6.42 8.71; H29 12.06 6.38 10.28; H30 13.84 6.47 10.19"}, {"state": "AlF₃", "formula": "AlF₃", "bonded_neighbours_Å": {"Al1": "F4 1.63, F3 1.63, F2 1.63"}, "bader_charges_e": {"Al1": 2.6, "F4": -0.87}}, {"state": "Sn(acac)₂", "formula": "SnC₁₀H₁₄O₄", "bonded_neighbours_Å": {"Sn1": "O8 2.15, O22 2.15, O2 2.26, O16 2.26"}, "bader_charges_e": {"Sn1": 1.45, "O22": -1.25}}, {"state": "SnF(acac)", "formula": "SnC₅H₇O₂F", "bonded_neighbours_Å": {"Sn1": "F2 1.96, O9 2.13, O3 2.13"}, "bader_charges_e": {"Sn1": 1.44, "F2": -0.76, "O9": -1.25}}]}, "notes_on_the_results": {"doubts": ["In the surface with 2 acac on its Al atom and 2 F fewer the ligands come within 2.8 Å of their periodic images, so its energy is that of a crowded layer."]}, "run_times": ["r²SCAN+rVV10 relaxation in our DFT code, with the learned potential PET-MAD choosing the steps, 18 runs (99 to 129 atoms): 34 to 247 s each on 16 vCPUs (AMD EPYC, AMD EPYC 9755, Intel Xeon, Intel Xeon 6975P-C).", "r²SCAN+rVV10 single point in our DFT code, with a search for lower electronic states, 18 runs (99 to 129 atoms): 38 to 159 s each on 16 vCPUs (AMD EPYC, AMD EPYC 9755, Intel Xeon, Intel Xeon 6975P-C).", "search for low forms with the learned potential PET-MAD and D3(BJ), 7 runs (99 to 129 atoms): 1,651 to 5,914 s each on 16 vCPUs (AMD EPYC, Intel Xeon).", "search for low forms with the learned potential PET-MAD and D3(BJ) (103 atoms): 2,153 s on 32 vCPUs (Intel Xeon).", "rev-vdW-DF2 single point in our DFT code, with a search for lower electronic states, 5 runs (99 to 129 atoms): 43 to 82 s each on 16 vCPUs (AMD EPYC, AMD EPYC 9755, Intel Xeon).", "RPBE single point in our DFT code, with a search for lower electronic states, 5 runs (99 to 129 atoms): 21 to 55 s each on 16 vCPUs (AMD EPYC, AMD EPYC 9755).", "HSE06-D3(BJ) single point in our DFT code, with a search for lower electronic states, 2 runs (99 to 103 atoms): 13 to 14 s each on one H200.", "ωB97M-V single point in our DFT code, with a search for lower electronic states, 2 runs (99 to 103 atoms): 22 to 26 s each on one H200.", "HSE06-D3(BJ) single point in our DFT code, with a search for lower electronic states, 2 runs (116 to 129 atoms): 14 to 25 s each on one H100.", "ωB97M-V single point in our DFT code, with a search for lower electronic states, 2 runs (116 to 129 atoms): 24 to 25 s each on one H100.", "search for a molecule's low forms with the learned potential OrbMol-v2, 6 runs (2 to 30 atoms): 16 to 932 s each on 8 vCPUs (AMD EPYC).", "r²SCAN+rVV10 relaxation of a molecule in our DFT code, with the learned potential OrbMol-v2 choosing the steps, 6 runs (2 to 30 atoms): 12 to 823 s each on 16 vCPUs (AMD EPYC).", "r²SCAN+rVV10 single point of a molecule in our DFT code, with a search for lower electronic states, 4 runs (2 to 16 atoms): 29 to 53 s each on 8 vCPUs (AMD EPYC).", "rev-vdW-DF2 single point of a molecule in our DFT code, with a search for lower electronic states, 4 runs (2 to 16 atoms): 18 to 34 s each on 8 vCPUs (AMD EPYC).", "RPBE single point of a molecule in our DFT code, with a search for lower electronic states, 4 runs (2 to 16 atoms): 9 to 20 s each on 8 vCPUs (AMD EPYC).", "HSE06-D3(BJ) single point of a molecule in our DFT code, with a search for lower electronic states, 4 runs (15 to 30 atoms): 13 to 19 s each on one H200.", "ωB97M-V single point of a molecule in our DFT code, with a search for lower electronic states, 4 runs (15 to 30 atoms): 21 to 32 s each on one H200.", "HSE06-D3(BJ) single point of a molecule in our DFT code, with a search for lower electronic states, 2 runs (2 to 4 atoms): 19 to 20 s each on 8 vCPUs (AMD EPYC).", "ωB97M-V single point of a molecule in our DFT code, with a search for lower electronic states, 2 runs (2 to 4 atoms): 63 to 66 s each on 8 vCPUs (AMD EPYC).", "r²SCAN+rVV10 single point of a molecule in our DFT code, with a search for lower electronic states, 2 runs (29 to 30 atoms): 47 to 77 s each on 16 vCPUs (AMD EPYC).", "rev-vdW-DF2 single point of a molecule in our DFT code, with a search for lower electronic states, 2 runs (29 to 30 atoms): 32 to 62 s each on 16 vCPUs (AMD EPYC).", "RPBE single point of a molecule in our DFT code, with a search for lower electronic states, 2 runs (29 to 30 atoms): 17 to 27 s each on 16 vCPUs (AMD EPYC).", "HSE06-D3(BJ) single point in our DFT code, with a search for lower electronic states (99 atoms): 328 s on 16 vCPUs (Intel Xeon).", "ωB97M-V single point in our DFT code, with a search for lower electronic states (99 atoms): 531 s on 16 vCPUs (Intel Xeon)."]}